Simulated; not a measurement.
{"formula": "Y4AgBiS8", "space_group": "R3m", "property": "large polarons", "method": {"name": "r²SCAN+rVV10, by Fröhlich's model and Feynman's solution of it, from the band masses, the Born charges and the vibrations at Γ, with the response to a field in r²SCAN", "program": "dft", "known_error": "In our tests on six simple semiconductors and halides, the electrons' coupling lay within 20% of the value that follows from measurements in five (listed by Devreese, arXiv:cond-mat/0004497) and was half of it in CuCl (whose measured phonon we took from memory), and holes, edges of d or f bands and compounds of Pb, Bi or Po weren't tested."}, "notes": ["Spin–orbit coupling is left out. Where an edge is made of the levels of Bi, other than s levels, it can change that carrier's mass severalfold, and the other values change with the mass.", "Masses are in electron masses, at the polar phonons' energy from each band edge, and α is the Fröhlich coupling. The model leaves out short-range forces, which can trap a carrier whatever its α.", "Here k is in the reciprocal vectors of the cell that is given.", "The remaining notes are on the crystal's structure and ground state.", "r²SCAN+rVV10 puts Cu's and Ag's filled d levels too high, so such a compound's gap is typically 0.6 to 1.1 eV too narrow, and can close.", "With spin–orbit coupling a gap in r²SCAN+rVV10 is usually too narrow, so it needn't be nearer the real one than the gap without."], "values": {"electron_frohlich_coupling": 1.57, "electron_polaron_binding_meV": 56, "electron_polaron_mass_m_e": 1.1, "hole_frohlich_coupling": 2.12, "hole_polaron_binding_meV": 77, "hole_polaron_mass_m_e": 1.8, "mean_longitudinal_polar_phonon_meV": 35}, "structure": {"cell": {"a": 7.982, "c": 19.795}, "sites": [["Ag", "3a", 0, 0, 0], ["Y", "3a", 0, 0, 0.2557], ["Y", "9b", 0.1708, 0.8292, 0.4626], ["Bi", "3a", 0, 0, 0.6383], ["S", "3a", 0, 0, 0.3885], ["S", "3a", 0, 0, 0.871], ["S", "9b", 0.1599, 0.8401, 0.7172], ["S", "9b", 0.1748, 0.8252, 0.2074]], "relaxed_in": "r²SCAN+rVV10", "starting_structure": "a calculated one from the Alexandria database"}, "ground_state": {"method": "r²SCAN+rVV10", "program": "dft", "energy_above_hull_meV_per_atom": 63, "magnetic_order": "none"}, "notes_on_the_results": {"notes": ["ε∞ is 5.98 and ε₀ is 13.4, and 1/ε∞ − 1/ε₀, as a mean over directions, is 0.0923. The longitudinal polar modes that screen most lie between 24 and 43 meV.", "Electrons, at Γ: the conductivity mass is 0.79, and α uses ⟨√m⟩² = 0.72, over 3 bands. Summed over the polar modes, α is 1.57, and with a mean phonon of 35 meV the length √(ħ/2mω) is 12.3 Å. The polaron is bound by 56.0 meV, and its mass is 1.1. The bands' mixing, which is left out, would make the polaron heavier. By direction and band, the masses run from about 0.45 to 1.3 or more, so one mass stands for them only roughly.", "Holes, at a point near k = (0.09, 0.09, 1.5): the conductivity mass is 0.98, and α uses ⟨√m⟩² = 1.3. Summed over the polar modes, α is 2.12, and with a mean phonon of 35 meV the length √(ħ/2mω) is 9.0 Å. The polaron is bound by 76.8 meV, and its mass is 1.8. With the band's anisotropy, the coupling adds to the polaron's mass, to first order, as α = 2.99 would in a round band. By direction and band, the masses run from about 0.39 to 4.4 or more, so one mass stands for them only roughly.", "Each band within 0.12 eV of an edge is calculated out to 0.4 Å⁻¹ from it, and interpolated smoothly between the calculated directions. The conductivity mass is from the carriers' mean squared speed in those bands, by Boltzmann's weights. Their kT is set to two fifths of the phonons' energy, so that a parabolic band's current would be carried at that energy.", "For the coupling and the range of masses, a band is taken as a parabola in each direction, which understates α and the polaron's mass where it flattens further out. Where it doesn't reach the phonons' energy, the parabola is fitted where it comes nearest to that, and is rough. In the coupling, a split-off band counts by its Boltzmann factor at 300 K, or is left out if it's over 0.04 eV away and flat in some direction. A polaron's mass is the conductivity mass times the factor that Feynman's whole solution gives for the ellipsoid that best fits its band."]}, "run_times": {"this_property": ["r²SCAN+rVV10 finite-difference Γ-point phonons with their ground state (14 atoms, 50 k-points): 2.8 min on 16 vCPUs (Intel Xeon).", "r²SCAN DFPT permittivity and Born charges with their ground state (14 atoms, 50 k-points, further k-points of its own for the field's response): 22 s on 16 vCPUs (AMD EPYC).", "r²SCAN+rVV10 single point with band energies, 2 runs (14 atoms, 3×3×3 k-mesh): 26 s (bands at 56 k-points) and 29 s (bands at 197 k-points) on 16 vCPUs (Intel Xeon).", "r²SCAN+rVV10 single point with band energies (14 atoms, 3×3×3 k-mesh, bands at 1 k-point): 7 s on 4 vCPUs (AMD EPYC).", "Together these used 66 vCPU-minutes."]}}